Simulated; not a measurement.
{"formula": "UPd2Al3", "space_group": "P6/mmm", "property": "Bader charges", "method": {"name": "r²SCAN, with Bader's analysis of the density", "program": "our DFT code", "known_error": "In our tests on over 100 crystals, our DFT code's and VASP's mean charges of an element differed by 0.01 e in the median, and by about 0.3 e at most, in perchlorates, where our DFT code's match a calculation with all the electrons."}, "notes": ["A Bader charge is not an oxidation state: in a salt it's usually smaller, and in an alloy it also counts how the atoms share the space.", "Our own script averages the atoms' charges, and gives any maximum of the density on a bond between two like atoms of a non-metal or metalloid to those atoms.", "Electrons between the atoms, as in an electride, count as an atom's unless the density has a maximum there.", "The values leave out spin–orbit coupling.", "The remaining notes are on the crystal's structure and ground state.", "A partly filled 5f shell has several states in r²SCAN, and a calculation can end in one that is up to 0.1 eV per atom above the lowest, with another gap and another ranking of the magnetic orders. In our tests, r²SCAN's volumes for metals with moments on uranium ran from 4% too small to 7% too large.", "DFT can miss strong correlation in the 5f bands of uranium, so the real states at the Fermi level may be quite different.", "r²SCAN can give a metal moments that are too large, or that the real one lacks, and can choose the wrong order."], "caution": "The crystal's structure or ground state is in some doubt; see the notes after the results.", "structure": {"cell": {"a": 5.376, "c": 4.236}, "sites": [["U", "1a", 0, 0, 0], ["Pd", "2c", "1/3", "2/3", 0], ["Al", "3g", 0.5, 0, 0.5]], "relaxed_in": "r²SCAN", "starting_structure": "a calculated one from the Materials Project"}, "values": {"mean_charges_e": {"U": 1.51, "Pd": -2.24, "Al": 0.99}, "mean_basin_volumes_Å3": {"U": 22.1, "Pd": 24.5, "Al": 11.7}}, "ground_state": {"method": "r²SCAN", "program": "our DFT code", "energy_above_hull_meV_per_atom": 0, "magnetic_order": "antiferromagnetic"}, "notes_on_the_results": {"notes": ["The remaining notes are on the crystal's structure and ground state.", "The ground state's moments on uranium are the spins alone, without the orbital moments that spin–orbit coupling brings. The real moments on uranium, and their order, may be quite different, and in many such metals they vanish.", "Spin–orbit coupling takes the ground state's density of states at the Fermi level from 0.31 to 0.40 per eV per atom."]}, "run_times": {"this_property": ["Our DFT code, r²SCAN single point with Bader charges (12 atoms, 486 k-points, spin-polarised): 28 s on 16 vCPUs (AMD EPYC)."]}}